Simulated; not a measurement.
{"formula": "Ba4CaH10", "space_group": "R-3m", "property": "electric field gradients and quadrupole couplings", "method": {"name": "r²SCAN", "program": "dft", "known_error": "In our tests on 74 crystals, 83 quadrupole couplings of various elements lay typically 10% from the measured ones, and within 25% four times in five, though small ones can be far off."}, "notes": ["The gradients are for atoms at rest. Vzz is the tensor's principal value of largest size. A coupling is the size of eQVzz/h, for the isotope's tabulated quadrupole moment Q (Stone, IAEA, INDC(NDS)-0833, 2021). A site's number counts its element's sites in the structure's order.", "Our tests had no ²H."], "values": {"sites": {"Ba1": {"Vzz_1e21_V_per_m2": 0.52, "asymmetry": 0.0, "Vzz_axis": "along c (towards a neighbouring H)", "isotope": "137Ba", "quadrupole_coupling_size_MHz": 2.99, "highest_NQR_line_MHz": 1.49}, "Ba2": {"Vzz_1e21_V_per_m2": -2.27, "asymmetry": 0.0, "Vzz_axis": "along c (towards a neighbouring H)", "isotope": "137Ba", "quadrupole_coupling_size_MHz": 12.9, "highest_NQR_line_MHz": 6.47}, "Ca": {"Vzz_1e21_V_per_m2": -1.95, "asymmetry": 0.0, "isotope": "43Ca", "quadrupole_coupling_size_MHz": 1.92, "highest_NQR_line_MHz": 0.412}, "H1": {"Vzz_1e21_V_per_m2": 0.099, "asymmetry": 0.0, "isotope": "2H", "quadrupole_coupling_size_MHz": 0.0068, "highest_NQR_line_MHz": 0.0051}, "H2": {"Vzz_1e21_V_per_m2": 0.0}, "H3": {"Vzz_1e21_V_per_m2": -0.011, "asymmetry": 0.0, "isotope": "2H", "quadrupole_coupling_size_MHz": 0.0008, "highest_NQR_line_MHz": 0.0006}, "H4": {"Vzz_1e21_V_per_m2": 0.015, "asymmetry": 0.0, "isotope": "2H", "quadrupole_coupling_size_MHz": 0.001, "highest_NQR_line_MHz": 0.0008}, "H5": {"Vzz_1e21_V_per_m2": -0.011, "asymmetry": 0.0, "isotope": "2H", "quadrupole_coupling_size_MHz": 0.0008, "highest_NQR_line_MHz": 0.0006}}}, "structure": {"cell": {"a": 4.374, "c": 53.047}, "sites": [["Ba", "6c", 0, 0, 0.2016], ["Ba", "6c", 0, 0, 0.395], ["Ca", "3a", 0, 0, 0], ["H", "6c", 0, 0, 0.0434], ["H", "6c", 0, 0, 0.1499], ["H", "6c", 0, 0, 0.2536], ["H", "6c", 0, 0, 0.3447], ["H", "6c", 0, 0, 0.4471]], "relaxed_in": "r²SCAN", "starting_structure": "a calculated one from the Alexandria database"}, "ground_state": {"method": "r²SCAN", "program": "dft", "energy_above_hull_meV_per_atom": 66, "magnetic_order": "none"}, "notes_on_the_results": {"notes": ["At H2, Vzz is under 0.005 in size, and is counted as zero.", "The remaining notes are on the crystal's structure and ground state.", "At its size, the gap in r²SCAN is typically 20 to 40% too narrow, by our tests, and can be under half the real one."]}, "run_times": {"this_property": ["r²SCAN single point with electric field gradients (15 atoms, 169 k-points): 19 s on 4 vCPUs (Intel Xeon)."]}}